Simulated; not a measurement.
{"formula": "Ba2PdPt3Al4", "space_group": "P-4m2", "property": "optical response and colour of a metal", "method": {"name": "r²SCAN", "program": "dft", "known_error": "In our tests on 21 metals, its reflectance near 633 nm missed the measured one by 4 percentage points in the median, but by 19 to 28 in copper, TiN and AuAl₂, and in an earlier test by 38 in VN."}, "notes": ["The spectrum is that of independent particles, without local fields or spin–orbit coupling. The free electrons' damping isn't calculated, but taken as 0.1 eV. The transitions between bands are smeared by 0.1 eV, and their lifetimes, which would smooth peaks and dips, are left out.", "A reflectance is a flat surface's at normal incidence, and the colour is that of its mirror reflection in daylight. They and ε are means over polarisations. The film is free-standing and has that mean ε, and the sunlight is AM1.5G. The sphere is far smaller than the wavelength, and a value for a range is a mean over photon energy. The dip is the lowest clear local minimum from 390 to 750 nm, and its place is only rough.", "The lowest plasmon is taken as the first energy at which ε₁ rises through zero with an ε₂ under 2, or under 5 if that zero is sharp. The strongest peak of energy loss can lie far higher. Over 8 eV ε₁ often grazes zero, so the plasmon can be many eV wide, and another zero could have counted. Its energy hasn't been tested against measurement."], "structure": {"cell": {"a": 4.498, "c": 10.407}, "sites": [["Ba", "2g", 0, 0.5, 0.2447], ["Pd", "1a", 0, 0, 0], ["Pt", "1b", 0.5, 0.5, 0], ["Pt", "2g", 0, 0.5, 0.6248], ["Al", "1c", 0.5, 0.5, 0.5], ["Al", "1d", 0, 0, 0.5], ["Al", "2g", 0, 0.5, 0.8864]], "relaxed_in": "r²SCAN", "starting_structure": "a calculated one from the Alexandria database"}, "values": {"unscreened_plasma_energy_of_free_electrons_eV": 4.4, "least_unscreened_plasma_energy_over_polarisations_eV": 2.96, "polarisation_of_plasmon_and_onset": "across c", "lowest_plasmon_eV": 12.09, "interband_onset_eV": null, "reflectance_percent": {"450 nm": 55, "550 nm": 61, "633 nm": 66, "650 nm": 67}, "permittivity_at_633_nm": {"ε1": -10, "ε2": 13}, "dip_in_reflectance": {"wavelength_nm": 400, "reflectance_percent": 29}, "interband_ε2": {"0.5 eV": 72, "0.75 eV": 41, "1 eV": 37, "1.25 eV": 29, "1.5 eV": 21, "2 eV": 12, "3 eV": 4.5, "5 eV": 5.2}, "plasmonic_quality_−ε1/ε2_at_633_nm": 0.77, "colour_CIELAB": {"L*": 83, "a*": -1, "b*": 8, "C*": 9}, "sunlight_absorbed_by_an_opaque_piece_percent": 34, "daylight_through_a_10_nm_film_percent": 35, "width_of_hyperbolic_range_eV": 0.0, "absorption_of_a_small_sphere_in_water_um2_per_um3": {"400 to 700 nm": 31, "700 to 1350 nm": 5.0}, "mean_interband_ε2_from_800_to_2500_nm": 37}, "ground_state": {"method": "r²SCAN", "program": "dft", "energy_above_hull_meV_per_atom": 60, "magnetic_order": "none"}, "notes_on_the_results": {"notes": ["The free electrons' plasma energy is 4.40 eV (5.0 across c and 3.0 along c). The plasmon is given for light polarised across c, where the crystal conducts best. That polarisation's ε₁ first rises through zero at 3.08 eV, but with an ε₂ of 6.1 that is too damped to count as a plasmon. The lowest zero that is sharp, or has little loss, is the plasmon at 12.09 eV. By axis, the lowest plasmons are: none under 8 eV (a zero at 3.08 eV is too damped) across c and 2.92 eV (a zero at 0.66 eV is too damped) along c.", "Up to 8 eV, the mean ε₂ of the transitions between bands has a local peak of 8.3 at 3.4 eV. For light polarised across c, the ε₂ of the transitions between bands is already over 1 at 0.3 eV, the lowest energy that is looked at, so no onset is given. A clear window, in which it stays under 1 just above the plasmon, is looked for only where the plasmon lies under 5 eV.", "At 633 nm, by axis, ε is −7.9 + 14i across c and −14 + 11i along c. Depending on the polarisation, it reflects 62% across c and 74% along c, a contrast of 12 points.", "Between 0.5 and 5 eV, a small sphere of it in water absorbs with its most prominent peak at 2.80 eV, where its cross-section for each volume is 60 μm² per μm³ and ε is −1.9 + 2.8i for the polarisation that absorbs most. By 5 eV that cross-section has risen further, to 75. The sphere's plasmon needs ε₁ near −3.5 and a small ε₂.", "From 3.28 eV to 4.68 eV, ε₁ is negative for one polarisation and positive for another, and that is the widest of several such stretches. But to count as hyperbolic it has to be larger in size than ε₂ in both, and no such range is 0.05 eV wide. Within that stretch it comes nearest at 4.12 eV, where ε is −1.7 + 5.1i across c and 2.0 + 6.4i along c."]}, "run_times": {"this_property": ["r²SCAN single point with independent-particle optics (10 atoms, 294 k-points, 147-point k-mesh for the optics, 147 bands, k·p interpolation between the k-points): 2.1 min on 4 vCPUs (AMD EPYC)."]}}